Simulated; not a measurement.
{"formula": "RbTlPaBr6", "space_group": "P-31c", "property": "band gap", "method": {"name": "HSE06, without phonons or spin–orbit coupling", "program": "dft", "known_error": "We have no test on such magnets, and in our tests on four magnetic dioxides of actinides HSE06 missed the measured gap by 0.3 eV on average."}, "notes": ["Spin–orbit coupling, which is left out, splits a partly filled f shell, and may change this gap markedly.", "The remaining notes are on the crystal's structure and ground state.", "Few compounds of Pa have been made, so a missing competing phase is likelier than usual.", "A partly filled 5f shell has several states in r²SCAN, and a calculation can end in one that is up to 0.1 eV per atom above the lowest, with another gap and another ranking of the magnetic orders.", "r²SCAN puts the filled 5f levels of protactinium too high and the empty ones too low, so the real gap may be much wider than r²SCAN's, as it was by 1.5 to 2 eV in our tests of three dioxides.", "r²SCAN+rVV10 can choose the wrong magnetic order, or give one to a crystal that really has none."], "caution": "The crystal's structure or ground state is in some doubt; see the notes after the results.", "structure": {"cell": {"a": 8.222, "c": 12.257}, "sites": [["Rb", "2c", "1/3", "2/3", 0.25], ["Tl", "2b", 0, 0, 0], ["Pa", "2d", "2/3", "1/3", 0.25], ["Br", "12i", 0.0557, 0.3837, 0.6195]], "relaxed_in": "r²SCAN+rVV10", "starting_structure": "a calculated one from the Alexandria database"}, "values": {"band_gap_eV": 3.28, "gap_type": "direct", "valence_top_at": "M", "conduction_bottom_at": "M", "least_direct_gap_eV": 3.28, "band_gap_with_spin_orbit_eV": null}, "ground_state": {"method": "r²SCAN+rVV10", "program": "dft", "energy_above_hull_meV_per_atom": 53, "band_gap_eV": 1.22, "band_gap_with_spin_orbit_eV": 0.93, "magnetic_order": "ferromagnetic", "kind_of_order_is_decided_in_this_method": false}, "notes_on_the_results": {"notes": ["Both edges belong to the majority spin.", "The valence bands are as high at Γ, to within 0.01 eV.", "HSE06 with spin–orbit coupling isn't set up here for magnets. The change that the coupling makes in r²SCAN+rVV10 would leave a gap of 2.99 eV, but what it does to this partly filled shell there needn't hold in HSE06.", "The remaining notes are on the crystal's structure and ground state.", "The ground state's moments on protactinium are the spins alone, without the orbital moments that spin–orbit coupling brings. The real moments on protactinium, and their order, may be quite different, or they may vanish.", "The magnetic order is undecided, since the lowest states are too close to rank with confidence. The spins lie 7.8 Å or more apart and hardly couple, so they would be paramagnetic at all but the lowest temperatures."]}, "run_times": {"this_property": ["HSE06 single point with band energies (18 atoms, 12 k-points, bands at 4 k-points, spin-polarised): 7.8 min on 16 vCPUs (Intel Xeon).", "HSE06 single point with band energies (18 atoms, 12 k-points, bands at 4 k-points, spin-polarised): 5.7 min on 32 vCPUs (Intel Xeon).", "PBEsol+U single point, 2 runs (18 atoms, 3 k-points, spin-polarised): 21 s each on 4 vCPUs (Intel Xeon).", "PBEsol+U search for the lowest filling of the orbitals (18 atoms, 3 k-points, spin-polarised, light settings): 17 s on 4 vCPUs (Intel Xeon).", "Together these used 5.2 vCPU-hours."]}}